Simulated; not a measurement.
{"stack_from_the_bottom_up": "Ta-terminated rock-salt TaN(111) | Rh(111)", "subject": "The electrical resistance and the adhesion of a clean, sharp join of two conductors, as at the floor of a via in a chip's wiring.", "series": ["Sharp joins of Rh and rock-salt TaN (what changes is their faces or their orientation, and with those the strains of the match)", "Sharp joins with Ta-terminated rock-salt TaN(111) (what changes is the other conductor, and with it the match of the lattices)", "Sharp joins with Rh(111) (what changes is the other conductor, and with it the match of the lattices)"], "method": {"structure": "Plane-wave PAW r²SCAN in our DFT code, at 0 K, with a smooth cutoff centred on 510 eV and no spin–orbit coupling. The slab has 44 atoms and 25 Å², with vacuum beyond it and a dipole correction. Its crystals share one plane lattice, at which each bulk was relaxed along the normal. Each lead's outer planes keep that bulk's spacing, and the upper ones move as one block. The rest was relaxed with 28 k-points in the plane and 0.2 eV of Gaussian smearing, without spin.", "search": "The learned potentials PET-MAD-XS and PET-MAD proposed forms, in 495 relaxations and short anneals. Those varied each crystal's translation and twin, and the number of each lead's atoms at its face (by whole formula units), which come from or go to its bulk. 2 of 2 independent searches ended within 0.01 J/m² of PET-MAD's lowest. r²SCAN relaxed 3 forms, and the lowest that kept both leads' crystals whole is given. The faces, their terminations and orientation, and the repeat were chosen, and not searched. The interfaces were kept sharp, so mixing and reaction weren't tried. A separate search, which let N move, follows the structure.", "resistance": "Landauer transmission at zero bias between two semi-infinite perfect crystals, from plane-wave PAW DFT in our DFT code, in r²SCAN, PBEsol, LAK (the meta-GGA of Lebeda, Aschebrock and Kümmel) and PBEsol+SOC (with spin–orbit coupling), all on one structure. The junction's potential comes from a slab of 91 atoms, with about 15 Å or more of each crystal, k-points that span 38 Å or more, a Gaussian smearing of 0.1 eV and no search for lower electronic states. Each crystal's potential comes from a bulk run of its own. The plane waves fade out smoothly around 510 eV in r²SCAN, 480 eV in PBEsol, 570 eV in LAK and 480 eV in PBEsol+SOC. The conductance per area, G, is averaged over the electrons' energies at 300 K, with the atoms at rest, and is summed over 202 inequivalent k-points in r²SCAN, on a fixed mesh of 20×20. With G₁ and G₂ the perfect crystals' ballistic conductances, the specific resistance is 1/G − (1/G₁ + 1/G₂)/2, a formula that takes the arriving electrons' directions to be randomised. 1 fΩ m² is 10⁻¹⁵ Ω m².", "adhesion": "The work of adhesion parts two materials. A bare lead is left with a perfect, pure face, for which any atoms come from or go to its bulk. Each half keeps the stack's plane lattice, and was shaken and relaxed by r²SCAN, with no search for reconstructions. The energies are single points with 66 k-points and 0.15 eV of smearing, extrapolated to none, each with a search for lower electronic states, which tries other magnetic orders in r²SCAN only. PBEsol and RPBE use r²SCAN's structures, scaled evenly to their own mean volume of the two leads."}, "checks_and_errors": {"resistance": "This method missed its lab check. On sharp joins of 27 pairs of elemental metals, the main method differed from the resistances measured in cold, mostly sputtered multilayers by a factor of 1.8 on average, with 16 too high, and several off by over threefold. A magnet counted by a quarter of the sum of its two spins' resistances. Without the 4 pairs that mix most in those samples the mean factor was 1.6. Where two pairs' measurements differ by over 75%, it ordered them rightly 83% of the time. Through a layer of h-BN it was many orders of magnitude under the one measurement, whose transferred sheet may not have been in clean contact. We found no usable measurement for a conducting liner, a residue or a compound's join. As a second code, SIESTA with TBtrans repeated 88 of our smaller junctions in PBEsol, on the same structures and by the same formula. Of those, 53 had a liner or residue, and 81 were drawn at random. It gave no result on 2 more. It hadn't finished 2 more. Our DFT code's whole resistance differed from SIESTA's by a median 1.9%, and by at most 17%.", "adhesion": "Works of adhesion missed our lab check, on 12 similar pairs, nearly all with Cu. Clean cells at 0 K differed from the measurements, most of which were made hot, by 99% of their size on average (10 too high).", "our_tests_of_these_stacks": "In 12 stacks, longer leads with refined k-points moved the resistance by under 4%, but by 9% through graphene. In eight, denser k-points moved the work by under 1%. Relaxing 4 Å more of each lead moved the work by up to 3%, and the resistance by up to 4% in six joins and by 5, 9 and 21% through three crystalline films. In 12 joins drawn at random, a search of twice the effort from another seed found a form over 0.01 J/m² lower once, by 0.02 J/m². Another orientation can change both values far more. ", "limits": "A real join is often rough, mixed or contaminated. A small repeat has no widely spaced misfit dislocations, and fixes the crystals' orientation and strain. Rock-salt TaN is an exception to that test of the relaxed depth. The given work keeps TaN's Ta face ideal, both in the stack and bare, though the bare face is only a local minimum. "}, "layers_in_r²SCAN": {"lower TaN": {"crystal": "rock salt", "surface_cells": 3, "principal_strains_in_the_plane_percent": [-0.1, -0.1], "strain_along_the_normal_percent": 0.1}, "upper Rh": {"crystal": "fcc", "surface_cells": 4, "principal_strains_in_the_plane_percent": [0.1, 0.1], "strain_along_the_normal_percent": 0.0, "least_angle_between_its_closest_rows_of_metal_atoms_and_those_of_the_crystal_below_deg": 30}, "atoms_added_to_the_lower_and_the_upper_lead's_perfect_face": [0, 0]}, "resistance": {"by_method": {"r²SCAN": {"conductance_per_fOhm_m2": 0.654, "perfect_crystal's_ballistic_conductance_per_fOhm_m2": {"lower TaN": 1.68, "upper Rh": 2.2}, "percent_of_channels_reflected": {"lower TaN": 61.2, "upper Rh": 70.3}, "percent_that_must_reflect_for_want_of_a_channel_at_the_same_wavevector_of_this_cell": {"lower TaN": 1.0, "upper Rh": 24.0}, "change_in_the_resistance_on_every_other_k_point_percent": -0.8}, "PBEsol": {"conductance_per_fOhm_m2": 0.6859, "perfect_crystal's_ballistic_conductance_per_fOhm_m2": {"lower TaN": 1.69, "upper Rh": 2.2}, "percent_of_channels_reflected": {"lower TaN": 59.3, "upper Rh": 68.8}, "percent_that_must_reflect_for_want_of_a_channel_at_the_same_wavevector_of_this_cell": {"lower TaN": 1.0, "upper Rh": 24.0}, "change_in_the_resistance_on_every_other_k_point_percent": -0.5}, "LAK": {"conductance_per_fOhm_m2": 0.6338, "perfect_crystal's_ballistic_conductance_per_fOhm_m2": {"lower TaN": 1.68, "upper Rh": 2.22}, "percent_of_channels_reflected": {"lower TaN": 62.3, "upper Rh": 71.4}, "percent_that_must_reflect_for_want_of_a_channel_at_the_same_wavevector_of_this_cell": {"lower TaN": 1.0, "upper Rh": 25.0}, "change_in_the_resistance_on_every_other_k_point_percent": -0.4}, "PBEsol+SOC": {"conductance_per_fOhm_m2": 0.6542, "perfect_crystal's_ballistic_conductance_per_fOhm_m2": {"lower TaN": 1.58, "upper Rh": 2.15}, "percent_of_channels_reflected": {"lower TaN": 58.7, "upper Rh": 69.6}, "percent_that_must_reflect_for_want_of_a_channel_at_the_same_wavevector_of_this_cell": {"lower TaN": 1.0, "upper Rh": 27.0}, "change_in_the_resistance_on_every_other_k_point_percent": 0.0}}, "range_across_methods_as_percent_of_their_mean": 12.1, "what_it_adds_to_a_via_of_10_by_10_nm_in_r²SCAN_ohm": 10.0, "specific_resistance_if_the_join_scattered_every_electron_at_random_from_r²SCAN's_leads_fOhm_m2": 0.524, "from_a_separate_search_with_only_the_TaN's_outer_two_planes_free": {"form": "It's that search's lowest form with whole leads, and its interface may differ from the given form's.", "atoms_added_to_the_lower_and_the_upper_lead's_perfect_face": [0, 0]}}, "adhesion": {"lower TaN | upper Rh": {"work_of_adhesion_J_m2": {"r²SCAN": 5.92, "PBEsol": 6.13, "RPBE": 5.1}, "work_functions_of_the_parted_faces_in_r²SCAN_eV": {"lower half": 4.95, "upper half": 5.14}}}, "with_copper_for_comparison": {"Ta-terminated rock-salt TaN(111) | Cu(111)": {"work_of_adhesion_J_m2": {"r²SCAN": 3.99, "PBEsol": 4.25, "RPBE": 3.27}, "notes": ["These values are for the TaN's ideal Ta face. The lowest form that we found with N moved out from beneath such a face (2 N, where each plane has 9 sites) is 0.26 J/m² lower in r²SCAN (6% of that interface's work). Its resistance in fΩ m² is 1.72 in r²SCAN, 1.6 in PBEsol and 1.77 in LAK. Parting that form where it has such N takes 3.04 J/m² in r²SCAN, counted to bare TaN that keeps the moved N, and not to the ideal bare face, which mostly lies higher.", "It's that search's lowest form with whole leads, and its interface may differ from the given form's."]}, "Cu(111) | Rh(111)": {"work_of_adhesion_J_m2": {"r²SCAN": 3.27, "PBEsol": 3.48, "RPBE": 2.46}}}, "bonds_and_charges_in_r²SCAN": {"lower TaN | upper Rh": {"spacing_of_the_two_first_layers_A": 2.16, "their_ranges_of_heights_A": [0.05, 0.11], "pairs_of_the_two_materials": {"N-Rh": {"shortest_A": 3.53}, "Ta-Rh": {"shortest_A": 2.41, "within_3.44_A": {"per_nm2": 47.9, "mean_A": 2.87}}}, "atoms_at_the_interface": {"lower TaN": {"Ta": {"atoms": 3, "mean_bader_charge_e": 1.5, "mean_hirshfeld_moment_muB": 0.01}}, "upper Rh": {"Rh": {"atoms": 4, "mean_bader_charge_e": -0.41, "mean_hirshfeld_moment_muB": -0.01}}}}, "the leads' deeper relaxed planes": {"lower TaN": {"N": {"atoms": 6, "mean_bader_charge_e": -1.86, "mean_hirshfeld_moment_muB": 0.0}, "Ta": {"atoms": 6, "mean_bader_charge_e": 1.85, "mean_hirshfeld_moment_muB": 0.0}}, "upper Rh": {"Rh": {"atoms": 8, "mean_bader_charge_e": -0.01, "mean_hirshfeld_moment_muB": -0.08}}}, "net_bader_charge_e_per_nm2": {"lower TaN": 6.9, "upper Rh": -6.9}}, "notes": ["These values are for the TaN's ideal Ta face. The lowest form that we found with N moved out from beneath such a face (1 N, where each plane has 3 sites) is 0.55 J/m² higher in r²SCAN (9% of that interface's work). So small a repeat can't show whether a smaller share would gain.", "r²SCAN found moments of up to 0.4 μB in the stack and 0.4 μB in the upper half, counting the slab's far faces. The other methods' single points lost them, so those moments may be an artefact of r²SCAN."], "structure": {"about": "The relaxed slab. Its first 9 atoms and its next 8 are perfect crystal, which the lower and the upper lead continue.", "cell_A": [[5.3799, 0.0, 0.0], [-2.69, 4.6592, 0.0], [0.0, 0.0, 33.0]], "atoms_A": [["N", 0.0, 0.0, 9.042], ["N", 0.0, 3.106, 9.042], ["N", 2.69, 1.553, 9.042], ["Ta", 3.587, 0.0, 7.771], ["Ta", -1.793, 3.106, 7.771], ["Ta", 0.897, 1.553, 7.771], ["N", -0.897, 1.553, 6.5], ["N", 1.793, 0.0, 6.5], ["N", 1.793, 3.106, 6.5], ["Rh", 0.351, 2.315, 24.259], ["Rh", 3.041, 2.315, 24.259], ["Rh", 1.696, 4.644, 24.259], ["Rh", -0.994, 4.644, 24.259], ["Rh", 1.696, 3.091, 26.452], ["Rh", -0.994, 3.091, 26.452], ["Rh", 0.351, 0.762, 26.452], ["Rh", 3.041, 0.762, 26.452], ["Ta", 3.434, 0.053, 15.479], ["Ta", 3.497, 3.161, 15.438], ["Ta", 0.809, 1.496, 15.488], ["N", 4.424, 1.593, 14.166], ["N", -0.917, 4.647, 14.038], ["N", 1.603, 3.115, 14.377], ["Ta", 2.566, 1.717, 12.973], ["Ta", 2.571, 4.562, 13.016], ["Ta", 0.066, 3.108, 12.775], ["N", 3.536, 3.133, 11.656], ["N", 0.877, 1.371, 11.661], ["N", 3.564, 0.185, 11.694], ["Ta", 1.67, 3.112, 10.404], ["Ta", -0.839, 1.657, 10.35], ["Ta", -0.824, 4.549, 10.363], ["Rh", -0.993, 4.651, 17.563], ["Rh", 1.791, 4.644, 17.652], ["Rh", 2.997, 2.255, 17.643], ["Rh", 0.318, 2.406, 17.668], ["Rh", 3.059, 0.734, 19.902], ["Rh", 0.368, 0.797, 19.909], ["Rh", -1.032, 3.098, 19.902], ["Rh", 1.698, 3.092, 19.889], ["Rh", 4.386, 1.539, 22.098], ["Rh", 1.704, 1.54, 22.097], ["Rh", 0.347, 3.862, 22.095], ["Rh", 3.036, 3.875, 22.098]]}, "forms_with_N_moved_into_an_interface": {"method": "A separate search moved N from the plane just beneath the Ta face into the interface, and left vacancies. An N counts as moved if it ends beyond the outer Ta plane's mean height. In 225 relaxations, the learned potentials PET-MAD-XS and PET-MAD varied how many moved, their places and the crystals' translation. r²SCAN relaxed their lowest form for 2 counts of moved N. N wasn't taken from deeper planes or dissolved in a neighbour, so a lower form may well exist, and no barrier was calculated. The single points, transmissions and partings are made as for the given form, and the last two only where this one is lower.", "r²SCAN_energy_over_the_lowest_ideal_form_on_the_relaxations'_k_points_J_m2": {"1 N": 0.55, "2 N": 1.8}, "the_lowest": {"form": "At lower TaN | upper Rh, 1 N, for a plane's 3, lies 1.0 Å beyond the mean height of the TaN's outer Ta plane, and 2.1 Å from the nearest atom (Rh) of the other material.", "single_point_energy_over_the_given_form_J_m2": {"r²SCAN": 0.55, "PBEsol": 0.62, "RPBE": 0.53}, "notes": ["r²SCAN gives this form or the given one moments, in separate searches, so part of their difference may be one of magnetic state."]}}, "run_times": ["r²SCAN relaxation of a bulk crystal, in our DFT code, 2 runs (1 to 2 atoms): 6 s each on 8 vCPUs (AMD EPYC).", "r²SCAN relaxation of the bulk crystals on their common plane lattice, in our DFT code (2 atoms): 22 s on 16 vCPUs (AMD EPYC).", "search for the stack's forms with the learned potentials PET-MAD-XS and PET-MAD, 6 runs (44 atoms): 168 to 414 s each on 16 vCPUs (AMD EPYC).", "r²SCAN relaxation of the stack, in our DFT code, 6 runs (44 atoms): 141 to 327 s each on 16 vCPUs (AMD EPYC, Intel Xeon).", "r²SCAN single point, in our DFT code (44 atoms): 62 s on one H200.", "r²SCAN relaxation of one of the parted halves, in our DFT code, 2 runs (20 to 24 atoms): 28 to 86 s each on 16 vCPUs (AMD EPYC).", "r²SCAN single point, in our DFT code, 4 runs (20 to 44 atoms): 216 to 1,118 s each on 16 vCPUs (AMD EPYC).", "PBEsol relaxation of a bulk crystal, in our DFT code (2 atoms): 12 s on 16 vCPUs (AMD EPYC).", "PBEsol relaxation of a bulk crystal, in our DFT code (1 atoms): 5 s on 8 vCPUs (AMD EPYC).", "PBEsol single point, in our DFT code, 3 runs (20 to 44 atoms): 66 to 219 s each on 16 vCPUs (AMD EPYC).", "RPBE relaxation of a bulk crystal, in our DFT code (2 atoms): 11 s on 16 vCPUs (AMD EPYC).", "RPBE relaxation of a bulk crystal, in our DFT code (1 atoms): 5 s on 8 vCPUs (AMD EPYC).", "RPBE single point, in our DFT code, 3 runs (20 to 44 atoms): 106 to 386 s each on 16 vCPUs (AMD EPYC).", "PBEsol single point, in our DFT code (44 atoms): 15 s on one H200.", "RPBE single point, in our DFT code (44 atoms): 22 s on one H200.", "r²SCAN transmission in our DFT code (91 atoms): 44 s on one H200.", "PBEsol transmission in our DFT code (91 atoms): 39 s on one H200.", "LAK transmission in our DFT code (91 atoms): 48 s on one H200.", "PBEsol+SOC transmission in our DFT code (91 atoms): 155 s on one H200.", "search for forms with N moved into an interface with the learned potentials PET-MAD-XS and PET-MAD (44 atoms): 120 s on 16 vCPUs (Intel Xeon).", "r²SCAN relaxation of the stack, in our DFT code, 2 runs (44 atoms): 16 to 27 s each on one H100.", "r²SCAN transmission in our DFT code (82 atoms): 41 s on one H100.", "PBEsol transmission in our DFT code (82 atoms): 42 s on one H100.", "LAK transmission in our DFT code (82 atoms): 51 s on one H100.", "PBEsol+SOC transmission in our DFT code (82 atoms): 157 s on one H100."]}